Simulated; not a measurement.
{"formula": "Ni2FeRhO6", "space_group": "R3", "property": "magnetic moments under pressure", "method": {"name": "r²SCAN+U (U = 2.4 eV on Ni and 2.5 eV on Fe), from cells of slightly less and more volume with the shape and atoms relaxed, at 0 K", "program": "dft", "known_error": "In our tests of r²SCAN on three strongly magnetic metals, the net moment's fall with pressure was within 12% of the measured one in two of them, but three times too small in YFe₂, and in 29 crystals whose d ln m/d ln V was 1 or more, another meta-GGA found no magnetic order in half, and typically differed by a factor of two in the rest."}, "notes": ["The remaining notes are on the crystal's structure and ground state.", "r²SCAN+U can choose the wrong magnetic order, or give one to a crystal that really has none."], "caution": "The crystal's structure or ground state is in some doubt; see the notes after the results.", "structure": {"cell": {"a": 5.031, "c": 13.607}, "sites": [["Ni", "3a", 0, 0, 0], ["Ni", "3a", 0, 0, 0.4944], ["Fe", "3a", 0, 0, 0.203], ["Rh", "3a", 0, 0, 0.6938], ["O", "9b", 0.0314, 0.6698, 0.2649], ["O", "9b", 0.0316, 0.3543, 0.7637]], "relaxed_in": "r²SCAN+U (U = 2.4 eV on Ni and 2.5 eV on Fe)", "starting_structure": "a calculated one from the Alexandria database"}, "values": {"log_moment_slope_with_log_volume": 0.52, "hydrostatic_bulk_modulus_GPa": 201}, "ground_state": {"method": "r²SCAN+U", "program": "dft", "energy_above_hull_meV_per_atom": 68, "magnetic_order": "ferrimagnetic"}, "notes_on_the_results": {"notes": ["With 2% less and more volume (steps of 0.02 in ln V), and the shape and atoms relaxed, in the same magnetic order, the pressure changes by +4.20 and −3.84 GPa, which is a bulk modulus of 201 GPa. Each 1% of volume changes a by 0.31% and c by 0.38%.", "The integral of the spin density's size, which is 0.87 μB per atom, changes by −1.03% when squeezed and by +1.03% when stretched, so d ln m/d ln V is 0.52. The net moment doesn't change.", "The remaining notes are on the crystal's structure and ground state.", "The Fe ions lie on a symmetry axis and, by a rough count from the net moment, may have their d level partly filled, and no run started from a Jahn–Teller distortion that alternates from ion to ion. So r²SCAN+U could have missed a gap that needs such a distortion, or an order of the orbitals or charges.", "The crystal comes out as a metal with its U, which suits insulators: a U favours moments, and an order of charges or orbitals that would open a gap can be missed.", "The ground state leaves out spin–orbit coupling, which is strong on Rh, and can change or remove the moments, and with them the order and any gap."]}, "run_times": {"this_property": ["r²SCAN+U relaxation in a fixed cell, 5 runs (10 atoms, 10×10×10 k-mesh, spin-polarised): from 28 s (2 steps) to 63 s (5 steps) on 16 vCPUs (AMD EPYC), summing to 3.7 min."]}}